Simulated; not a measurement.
{"formula": "SrCoNiAs2", "space_group": "I-4m2", "property": "Bader charges", "method": {"name": "r²SCAN, with Bader's analysis of the density", "program": "our DFT code", "known_error": "In our tests on over 100 crystals, our DFT code's and VASP's mean charges of an element differed by 0.01 e in the median, and by about 0.3 e at most, in perchlorates, where our DFT code's match a calculation with all the electrons."}, "notes": ["A Bader charge is not an oxidation state: in a salt it's usually smaller, and in an alloy it also counts how the atoms share the space.", "Our own script averages the atoms' charges, and gives any maximum of the density on a bond between two like atoms of a non-metal or metalloid to those atoms.", "Electrons between the atoms, as in an electride, count as an atom's unless the density has a maximum there.", "The remaining notes are on the crystal's structure and ground state.", "r²SCAN can give a metal moments that are too large, or that the real one lacks, and can choose the wrong order."], "caution": "The crystal's structure or ground state is in some doubt; see the notes after the results.", "structure": {"cell": {"a": 3.988, "c": 11.492}, "sites": [["Sr", "2a", 0, 0, 0], ["Co", "2c", 0, 0.5, 0.25], ["Ni", "2d", 0, 0.5, 0.75], ["As", "4e", 0, 0, 0.3569]], "relaxed_in": "r²SCAN", "starting_structure": "a calculated one from the Alexandria database"}, "values": {"mean_charges_e": {"Sr": 1.42, "Co": 0.17, "Ni": 0.0, "As": -0.8}, "mean_basin_volumes_Å3": {"Sr": 18.4, "Co": 13.2, "Ni": 13.4, "As": 23.2}}, "ground_state": {"method": "r²SCAN", "program": "our DFT code", "energy_above_hull_meV_per_atom": 0, "magnetic_order": "ferromagnetic", "kind_of_order_is_decided_in_this_method": false}, "notes_on_the_results": {"notes": ["The remaining notes are on the crystal's structure and ground state.", "The magnetic order is undecided, since the lowest states are too close to rank with confidence."]}, "run_times": {"this_property": ["Our DFT code, r²SCAN single point with Bader charges (5 atoms, 1,200 k-points, spin-polarised): 82 s on 4 vCPUs (AMD EPYC)."]}}